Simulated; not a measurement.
{"title": "Later ligand exchange, on β-Si₃N₄(0001) with 6.0 NH₂ and 6.0 NH per nm²: first HfCl₄ binds at N–H and loses Cl as HCl; and in this step the grafted group loses Cl as HCl to another N–H", "sort": "later ligand exchange", "process": "Steps of this sort occur in a precursor's half-cycle of atomic layer deposition. These molecules and this surface are one of many combinations that were calculated for comparison, and need not be a working process.", "equation": "N–H* + N–HfCl₃* → (N)₂HfCl₂* + HCl", "notation": "A star marks what is bound to the surface. The atoms before a grafted atom count the surface's hydrogens that its ligands have taken, and it may be bonded to more.", "surface": "β-Si₃N₄(0001) with 6.0 NH₂ and 6.0 NH per nm², carrying the product of N–H* + HfCl₄ → N–HfCl₃* + HCl. Its Hf atom is bonded to one N and three NH₂ of the face's own", "molecules": ["HfCl₄, hafnium tetrachloride", "HCl, hydrogen chloride"], "series": [{"series": "on several surfaces: first HfCl₄ binds at X–H and loses Cl as HCl; and in this step the grafted group loses Cl as HCl to another X–H", "what_changes": "the surface", "here": "β-Si₃N₄(0001) with 6.0 NH₂ and 6.0 NH per nm²"}, {"series": "on β-Si₃N₄(0001) with 6.0 NH₂ and 6.0 NH per nm²: first MCl₄ binds at N–H and loses Cl as HCl; and in this step the grafted group loses Cl as HCl to another N–H", "what_changes": "the central atom M", "here": "Hf"}, {"series": "on β-Si₃N₄(0001) with 6.0 NH₂ and 6.0 NH per nm²: first HfL₄ binds at N–H and loses L as HL; and in this step the grafted group loses L as HL to another N–H", "what_changes": "the ligand L", "here": "Cl"}, {"series": "on β-Si₃N₄(0001) with 6.0 NH₂ and 6.0 NH per nm²: HfCl₄ loses one Cl after another, the first as it arrives from the gas", "what_changes": "the number of ligands already lost", "here": 1}], "method": {"slab": "The slab was cut from the bulk crystal, with five atomic planes. Its lowest layers are held at the bulk's places, and their cut bonds are capped with H. Its top was annealed with the learned potential PET-MAD-S 1.6, and r²SCAN+rVV10 then chose among several forms. The cell has r²SCAN+rVV10's own lattice constants. The crystal's own narrow channels run straight through the slab, to its held back. For this record DFT relaxed all but the 60 held atoms of the slab's 162 (HfSi₄₅N₆₉H₄₄Cl₃), in a periodic cell of 13.16 by 13.16 Å at 120° (1.50 nm²) that is 25 Å high.", "dft": "Plane-wave PAW DFT in our DFT code, with a cutoff of 510 eV (around which the plane waves fade out), the Γ point alone, Gaussian smearing of 0.01 eV and a dipole correction. Each gas is one molecule in a box, at the same cutoff. Structures were converged on r²SCAN+rVV10's own forces, to 0.03 eV/Å unless a doubt says otherwise, by our optimiser, in which a learned potential only chooses the next point. Each energy is then a single point with a search for lower electronic states, magnetic ones included. The values in HSE06-D3(BJ), rev-vdW-DF2, RPBE and ωB97M-V are such single points on r²SCAN+rVV10's structures, and not those methods' own minima or saddles. RPBE has no dispersion term, so can put a state that dispersion binds, as it does a large adsorbed molecule, far too high.", "search": "Paths were searched with the potential PET-MAD (PET-MAD-S 1.6, learned from r²SCAN without spin), with D3(BJ) added. From 30 choices of reacting atoms it relaxed 206 poses with the bonds half made, tried to climb from 32 of them to saddles, and drove the bonds from 20 other starts, and found 24 paths, repeats included. The choices were of these sorts: at an NH₂ bonded to one Hf and one Si, with that group's own hydrogen; at an NH bonded to two Si, with that group's own hydrogen; at an NH bonded to two Si, with the proton brought to an NH₂ bonded to one Si; at an NH bonded to two Si, with the proton brought to an NH bonded to two Si; at an NH₂ bonded to one Si, with that group's own hydrogen; at an NH₂ bonded to one Si, with the proton brought to an NH bonded to two Si; at an NH₂ bonded to one Si, with the proton brought to an NH₂ bonded to one Si. A second learned potential made 165 further searches for saddles. The path that is given began as the second potential's proposal. 2 of the lowest paths were then tried in DFT. The record gives one that runs downhill from the gas if there is one, and otherwise the lowest, preferring those without side reactions. Each saddle has a negative curvature in DFT, and was followed down on both sides. A lower path, or another reaction altogether, may exist.", "zero_point_terms": "They are harmonic, from the vibrations of 6 atoms at and around the reacting bonds, with all the others held. Each is for r²SCAN+rVV10's own states, and needn't suit a method whose value is between others.", "warnings": "The optimiser's points go through the program's interface for dynamics, which can warn of a trajectory's energy whenever the search jumps to an unrelated structure. A real change of electronic state at a given structure shows against its single point, and is then listed as a doubt."}, "known_errors": ["This sort of step missed our check against measurements. Against 4 measured apparent activation energies, of silanes with silica's OH and of water with Al–CH₃, with zero-point terms added, r²SCAN+rVV10 was off by 0.27 eV on average (31% of their mean size), and too low in 2. On the same structures the error was 0.26 eV (30%) in HSE06-D3(BJ), 0.28 eV (33%) in rev-vdW-DF2, 0.48 eV (56%) in RPBE. Of 5 differences over 0.3 eV between those cases, r²SCAN+rVV10 had the right sign in 3, and was off by 0.45 eV (55%) on average. One reference was measured in supercritical CO₂, and one is our slope through two measured rates. No barrier of a metal precursor, or on a nitride, was checked. As a rough test of energies, one molecule's ligand exchanges in r²SCAN+rVV10 released this share of a whole cycle's measured heat, which includes the film's condensation: 72% for Al₂O₃.", "In 97 random steps of this kind, searched with one potential, a second search with twice the tries found a path more than 0.1 eV lower, or one with no barrier, in 16, where barriers averaged 0.9 eV. Three slower ones hadn't ended, and neither search can find a mechanism that wasn't among its routes.", "On our structures, mostly of non-metals, VASP's single points repeated 133 of r²SCAN+rVV10's barriers to 0.008 eV on average (1% of their mean size), and 159 reaction energies to 0.012 eV (1%). A finer k-mesh moved such values by under 0.01 eV on average (under 1%), and by 0.17 eV at most.", "Energies are electronic ones, extrapolated to no smearing, with no zero-point, thermal or entropy terms and no spin–orbit coupling. They hold for this slab and coverage, and the slab's size wasn't varied for this case."], "reacting_bonds": {"site_and_mechanism": "at an NH₂ bonded to one Hf and one Si, with that group's own hydrogen", "bonds_to_break": ["N143–H149", "Hf159–Cl162"], "pairs_that_the_search_drew_together": ["H149–Cl162"]}, "outcome": "Two saddles were found on the path. The path's largest rise is from the surface before the step to the products apart.", "values": [{"quantity": "barrier", "definition": "The energy of saddle 2 less that of the surface before the step. It's the path's largest rise from a minimum to a later saddle.", "eV": {"r²SCAN+rVV10": 1.23, "HSE06-D3(BJ)": 1.25, "rev-vdW-DF2": 1.14, "RPBE": 0.95, "ωB97M-V": 1.26}, "agreement": "The slab's 4 methods with dispersion span 0.12 eV, or 10% of r²SCAN+rVV10's value.", "zero_point_term_to_add_eV": {"r²SCAN+rVV10": -0.16}}, {"quantity": "reverse barrier", "definition": "The energy of saddle 2 less that of the path's end. It's the largest such rise on the way back from the path's end.", "eV": {"r²SCAN+rVV10": 0.1, "HSE06-D3(BJ)": 0.1, "rev-vdW-DF2": 0.11, "RPBE": 0.16, "ωB97M-V": 0.07}, "agreement": "The slab's 4 methods with dispersion span 0.04 eV.", "zero_point_term_to_add_eV": {"r²SCAN+rVV10": -0.01}}, {"quantity": "largest rise", "definition": "Each method's own largest rise from one state to a later one, between the reactants and the products, among the states that it calculated. In r²SCAN+rVV10 it's from the surface before the step to the products apart.", "eV": {"r²SCAN+rVV10": 1.55, "HSE06-D3(BJ)": 1.57, "rev-vdW-DF2": 1.42, "RPBE": 0.95, "ωB97M-V": 1.56}, "agreement": "The slab's 4 methods with dispersion span 0.15 eV, or 10% of r²SCAN+rVV10's value.", "zero_point_term_to_add_eV": {"r²SCAN+rVV10": -0.19}}, {"quantity": "reaction energy", "definition": "The energy of the products apart less that of the surface before the step. It's negative where the step releases energy. The surface after was relaxed from this path's end, and may not be in its lowest form.", "eV": {"r²SCAN+rVV10": 1.55, "HSE06-D3(BJ)": 1.57, "rev-vdW-DF2": 1.42, "RPBE": 0.91, "ωB97M-V": 1.56}, "agreement": "The slab's 4 methods with dispersion agree on the sign, and span 0.15 eV, or 10% of r²SCAN+rVV10's value. RPBE, without dispersion, has the same sign as r²SCAN+rVV10.", "zero_point_term_to_add_eV": {"r²SCAN+rVV10": -0.19}}, {"quantity": "reaction energy before anything leaves", "definition": "The energy of the path's end less that of the surface before the step.", "eV": {"r²SCAN+rVV10": 1.13, "HSE06-D3(BJ)": 1.14, "rev-vdW-DF2": 1.02, "RPBE": 0.79, "ωB97M-V": 1.19}, "agreement": "The slab's 4 methods with dispersion agree on the sign, and span 0.17 eV, or 15% of r²SCAN+rVV10's value. RPBE, without dispersion, has the same sign as r²SCAN+rVV10.", "zero_point_term_to_add_eV": {"r²SCAN+rVV10": -0.15}}, {"quantity": "desorption energy of what leaves", "definition": "The energy of the products apart less that of the path's end. It includes the surface's relaxation afterwards, and no barrier to it was searched for.", "eV": {"r²SCAN+rVV10": 0.42, "HSE06-D3(BJ)": 0.43, "rev-vdW-DF2": 0.39, "RPBE": 0.12, "ωB97M-V": 0.37}, "agreement": "The slab's 4 methods with dispersion agree on the sign, and span 0.06 eV, or 14% of r²SCAN+rVV10's value. RPBE, without dispersion, has the same sign as r²SCAN+rVV10.", "zero_point_term_to_add_eV": {"r²SCAN+rVV10": -0.04}}], "rate_constants": {"about": "log₁₀ of rates in s⁻¹ over one saddle at one site, by harmonic transition-state theory. Each takes its method's energies, and r²SCAN+rVV10's quantum vibrations of the atoms that the zero-point terms cover, with those under 50 cm⁻¹ raised to that. The spread is that of the methods with dispersion. It isn't the whole error, since tunnelling, other paths, anharmonic motion and the other atoms' entropy are left out. None is given where a barrier is too low for the theory, or from a molecule that the method binds by under 3kT. They haven't been checked against measurements, and aren't rates of growth or etching.", "tables": [{"of": "From the surface before the step over saddle 2. The products lie above this saddle, so the whole step can be far slower.", "rates": [{"celsius": 100, "log10_per_second": {"r²SCAN+rVV10": -0.9, "HSE06-D3(BJ)": -1.1, "rev-vdW-DF2": 0.3, "RPBE": 2.8, "ωB97M-V": -1.3}, "spread_in_decades": 1.6}, {"celsius": 200, "log10_per_second": {"r²SCAN+rVV10": 2.3, "HSE06-D3(BJ)": 2.1, "rev-vdW-DF2": 3.3, "RPBE": 5.2, "ωB97M-V": 2.0}, "spread_in_decades": 1.3}, {"celsius": 300, "log10_per_second": {"r²SCAN+rVV10": 4.4, "HSE06-D3(BJ)": 4.2, "rev-vdW-DF2": 5.2, "RPBE": 6.8, "ωB97M-V": 4.1}, "spread_in_decades": 1.1}, {"celsius": 400, "log10_per_second": {"r²SCAN+rVV10": 5.9, "HSE06-D3(BJ)": 5.7, "rev-vdW-DF2": 6.6, "RPBE": 7.9, "ωB97M-V": 5.6}, "spread_in_decades": 1.0}]}, {"of": "Backwards from the path's end over saddle 2. The molecule can desorb instead, so this doesn't rank gases by how readily they react.", "rates": [{"celsius": 100, "log10_per_second": {"r²SCAN+rVV10": 11.5, "HSE06-D3(BJ)": 11.5, "rev-vdW-DF2": 11.3, "RPBE": null, "ωB97M-V": 11.9}, "spread_in_decades": 0.6}, {"celsius": 200, "log10_per_second": {"r²SCAN+rVV10": 11.8, "HSE06-D3(BJ)": 11.8, "rev-vdW-DF2": 11.7, "RPBE": null, "ωB97M-V": null}}, {"celsius": 300, "log10_per_second": {"r²SCAN+rVV10": 12.0, "HSE06-D3(BJ)": 12.0, "rev-vdW-DF2": 11.9, "RPBE": null, "ωB97M-V": null}}, {"celsius": 400, "log10_per_second": {"r²SCAN+rVV10": 12.2, "HSE06-D3(BJ)": 12.1, "rev-vdW-DF2": 12.0, "RPBE": null, "ωB97M-V": null}}]}]}, "notes": ["A separate search over sites and conformers found no product of this equation alone that lies more than 0.05 eV below this path's."], "states": {"about": "All of these are r²SCAN+rVV10's, unless a key names another method. An atom's number is its place in the cell, and a bonded neighbour is any atom within about 1.3 times the sum of the covalent radii, which at a saddle can be a mere contact. Energies count from the surface before the step, with any arriving gas far away. An imaginary wavenumber is from DFT's curvature along a direction that the optimiser's model gave, so its size is a lower limit. Stiff vibrations are the harmonic ones above 1300 cm⁻¹, of the atoms around the reacting bonds alone. A slab's gap and edges are those of the whole thin slab at its k-points, surface states and underside included, so they aren't the material's own. Where a molecule has no bound empty level, its LUMO is a state of its box. The dipole is the whole cell's, and is positive where its positive end is on top.", "in_order": [{"state": "the surface before the step", "is": "a minimum", "energy_eV": 0.0, "lengths_Å": {"N143–H149": 1.02, "Hf159–Cl162": 2.5, "H149–Cl162": 2.21}, "stiff_vibrations_per_cm": [1579, 3346, 3498], "bonded_neighbours_Å": {"N143": "H144 1.02, H149 1.02, Si90 1.78, Hf159 2.41", "H149": "N143 1.02", "Hf159": "N97 2.10, N143 2.41, N133 2.42, N151 2.51, Cl160 2.44, Cl162 2.50, Cl161 2.52, Si86 2.88", "Cl162": "Hf159 2.50"}, "bader_charges_e": {"N143": -1.57, "H149": 0.42, "Hf159": 2.52, "Cl162": -0.71}, "gap_eV": {"r²SCAN+rVV10": 3.57, "HSE06-D3(BJ)": 4.56}, "band_edges_from_the_vacuum_eV": {"r²SCAN+rVV10": {"highest_filled": -5.91, "lowest_empty": -2.34}, "HSE06-D3(BJ)": {"highest_filled": -6.52, "lowest_empty": -1.96}}, "dipole_e_Å": -0.63}, {"state": "the path's start", "is": "a minimum", "energy_eV": 0.0, "lengths_Å": {"N143–H149": 1.02, "Hf159–Cl162": 2.5, "H149–Cl162": 2.21}}, {"state": "saddle 1", "is": "a saddle", "energy_eV": 0.88, "lengths_Å": {"N143–H149": 1.09, "Hf159–Cl162": 3.94, "H149–Cl162": 1.84}, "imaginary_wavenumber_per_cm": 57, "stiff_vibrations_per_cm": [1520, 2298, 3468], "bonded_neighbours_Å": {"N143": "H144 1.02, H149 1.09, Si90 1.78, Hf159 2.28", "H149": "N143 1.09", "Hf159": "N97 2.05, N143 2.28, N151 2.37, N133 2.40, Cl160 2.42, Cl161 2.43, Si86 2.87", "Cl162": "none"}, "bader_charges_e": {"N143": -1.66, "H149": 0.47, "Hf159": 2.52, "Cl162": -0.77}, "gap_eV": {"r²SCAN+rVV10": 3.26, "HSE06-D3(BJ)": 4.25}, "dipole_e_Å": -0.9}, {"state": "intermediate 1", "is": "a minimum", "energy_eV": 0.81, "lengths_Å": {"N143–H149": 1.08, "Hf159–Cl162": 4.49, "H149–Cl162": 1.93}}, {"state": "saddle 2", "is": "a saddle", "energy_eV": 1.23, "lengths_Å": {"N143–H149": 2.33, "Hf159–Cl162": 4.54, "H149–Cl162": 1.3}, "imaginary_wavenumber_per_cm": 264, "stiff_vibrations_per_cm": [2740, 3469], "bonded_neighbours_Å": {"N143": "H144 1.02, Si90 1.74, Hf159 2.05", "H149": "Cl162 1.30", "Hf159": "N143 2.05, N97 2.06, N133 2.45, N151 2.53, Cl161 2.43, Cl160 2.43", "Cl162": "H149 1.30"}, "bader_charges_e": {"N143": -1.74, "H149": 0.33, "Hf159": 2.5, "Cl162": -0.36}, "gap_eV": {"r²SCAN+rVV10": 3.67, "HSE06-D3(BJ)": 4.63}, "dipole_e_Å": -0.33}, {"state": "the path's end", "is": "a minimum", "energy_eV": 1.13, "lengths_Å": {"N143–H149": 3.07, "Hf159–Cl162": 4.52, "H149–Cl162": 1.31}, "stiff_vibrations_per_cm": [2488, 3463], "bonded_neighbours_Å": {"N143": "H144 1.02, Si90 1.73, Hf159 2.03", "H149": "Cl162 1.31", "Hf159": "N143 2.03, N97 2.06, N133 2.44, N151 2.57, Cl160 2.43, Cl161 2.47", "Cl162": "H149 1.31"}, "bader_charges_e": {"N143": -1.74, "H149": 0.36, "Hf159": 2.49, "Cl162": -0.41}, "gap_eV": {"r²SCAN+rVV10": 3.68, "HSE06-D3(BJ)": 4.62}, "dipole_e_Å": -0.27}, {"state": "the surface after the step", "is": "a minimum", "stiff_vibrations_per_cm": [3472], "bonded_neighbours_Å": {"N143": "H144 1.02, Si90 1.73, Hf159 2.05", "Hf159": "N143 2.05, N97 2.06, N133 2.45, N151 2.53, Cl161 2.43, Cl160 2.44"}, "bader_charges_e": {"N143": -1.75, "Hf159": 2.5}, "gap_eV": {"r²SCAN+rVV10": 3.73, "HSE06-D3(BJ)": 4.66}, "band_edges_from_the_vacuum_eV": {"r²SCAN+rVV10": {"highest_filled": -5.42, "lowest_empty": -1.7}, "HSE06-D3(BJ)": {"highest_filled": -6.02, "lowest_empty": -1.36}}, "dipole_e_Å": -0.22}, {"state": "the leaving gas", "is": "a molecule of HCl", "lengths_Å": {"H149–Cl162": 1.28}, "stiff_vibrations_per_cm": [2970], "bonded_neighbours_Å": {"H149": "Cl162 1.28", "Cl162": "H149 1.28"}, "bader_charges_e": {"H149": 0.29, "Cl162": -0.29}, "homo_lumo_gap_eV": {"r²SCAN+rVV10": 7.77, "HSE06-D3(BJ)": 8.29}}]}, "structures": {"about": "Positions in Å of the reacting groups and the atoms that hold them, with the vacuum along +z. The slab is periodic in its plane, so two bonded atoms may be printed a cell apart. The minima and saddles are r²SCAN+rVV10's.", "the path's start": "Si90 -2.70 7.84 12.99; N143 -2.19 8.69 14.47; H144 -2.98 9.16 14.90; H149 -1.93 7.97 15.15; Hf159 -0.34 10.11 15.07; Cl162 -0.25 8.12 16.58", "saddle 1": "Si90 -2.65 7.86 13.01; N143 -2.10 8.72 14.47; H144 -2.92 9.08 14.95; H149 -1.80 7.94 15.17; Hf159 -0.49 10.27 14.91; Cl162 -1.38 6.80 16.55", "saddle 2": "Si90 -2.63 7.86 13.05; N143 -2.09 8.73 14.45; H144 -2.83 8.73 15.14; H149 -1.64 7.35 16.27; Hf159 -0.64 10.11 14.89; Cl162 -2.11 6.32 16.91", "the path's end": "Si90 -2.64 7.86 13.03; N143 -2.09 8.75 14.41; H144 -2.71 8.57 15.20; H149 -1.33 7.43 17.08; Hf159 -0.64 10.08 14.90; Cl162 -2.11 6.37 17.03"}, "run_times": ["search for the lowest product with the learned potential PET-MAD and D3(BJ), 2 runs (162 to 164 atoms): 519 to 613 s each on 16 vCPUs (AMD EPYC).", "first guesses at the step's saddles with the learned potential PET-MAD and D3(BJ), 2 runs (162 to 164 atoms): 988 to 1,171 s each on 16 vCPUs (AMD EPYC).", "relaxations with a learned potential, and not DFT, 2 runs (160 to 162 atoms): 24 to 35 s each on one shared H100.", "checks of the proposed structures with the learned potential PET-MAD and D3(BJ), 3 runs (162 to 164 atoms): 44 to 148 s each on 8 vCPUs (AMD EPYC, Intel Xeon).", "r²SCAN+rVV10 relaxation in our DFT code, with the learned potential PET-MAD choosing the steps, 9 runs (159 to 162 atoms): 32 to 161 s each on 16 vCPUs (AMD EPYC, Intel Xeon).", "r²SCAN+rVV10 single point in our DFT code, with a search for lower electronic states, 16 runs (159 to 162 atoms): 38 to 405 s each on 16 vCPUs (AMD EPYC, Intel Xeon).", "r²SCAN+rVV10 relaxation of a molecule in our DFT code, with the learned potential PET-MAD choosing the steps, 2 runs (2 to 5 atoms): 16 to 46 s each on 8 vCPUs (AMD EPYC, Intel Xeon).", "r²SCAN+rVV10 single point of a molecule in our DFT code, with a search for lower electronic states, 2 runs (2 to 5 atoms): 28 to 58 s each on 8 vCPUs (AMD EPYC, Intel Xeon).", "search for the step's paths with the learned potential PET-MAD and D3(BJ) (162 atoms): 7,266 s on 16 vCPUs (AMD EPYC).", "searches for saddles and their ends with a learned potential, and not DFT, 3 runs (162 atoms): 37 to 421 s each on one shared H100.", "turning groups about their bonds, with no energies: 3 s on 4 vCPUs (Intel Xeon).", "r²SCAN+rVV10 search for saddles and their ends in our DFT code, with the learned potential PET-MAD choosing the steps (162 atoms): 1,950 s on 16 vCPUs (AMD EPYC).", "rev-vdW-DF2 single point of a molecule in our DFT code, with a search for lower electronic states (2 atoms): 55 s on 8 vCPUs (Intel Xeon).", "RPBE single point of a molecule in our DFT code, with a search for lower electronic states (2 atoms): 23 s on 8 vCPUs (Intel Xeon).", "HSE06-D3(BJ) single point of a molecule in our DFT code, with a search for lower electronic states (2 atoms): 54 s on 8 vCPUs (Intel Xeon).", "ωB97M-V single point of a molecule in our DFT code, with a search for lower electronic states (2 atoms): 93 s on 8 vCPUs (Intel Xeon).", "rev-vdW-DF2 single point in our DFT code, with a search for lower electronic states (162 atoms): 56 s on 16 vCPUs (AMD EPYC).", "RPBE single point in our DFT code, with a search for lower electronic states (162 atoms): 43 s on 16 vCPUs (AMD EPYC).", "HSE06-D3(BJ) single point in our DFT code, with a search for lower electronic states (162 atoms): 15 s on one H100.", "ωB97M-V single point in our DFT code, with a search for lower electronic states (162 atoms): 45 s on one H200.", "rev-vdW-DF2 single points on 4 structures in our DFT code, with a search for lower electronic states (162 atoms): 288 s on 16 vCPUs (AMD EPYC).", "RPBE single points on 4 structures in our DFT code, with a search for lower electronic states (162 atoms): 107 s on 16 vCPUs (AMD EPYC).", "HSE06-D3(BJ) single points on 4 structures in our DFT code, with a search for lower electronic states (162 atoms): 2,191 s on 16 vCPUs (Intel Xeon).", "ωB97M-V single points on 4 structures in our DFT code, with a search for lower electronic states (162 atoms): 2,722 s on 16 vCPUs (AMD EPYC).", "r²SCAN+rVV10 force constants by finite differences in our DFT code, 5 runs (160 to 162 atoms): 228 to 1,275 s each on 16 vCPUs (AMD EPYC, Intel Xeon).", "r²SCAN+rVV10 force constants by finite differences in our DFT code (2 atoms): 84 s on 8 vCPUs (Intel Xeon)."]}